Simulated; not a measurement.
{"property": "charge levels of a point defect", "host": "monoclinic HfO₂", "formula": "HfO2", "space_group": "P2_1/c", "defect": "N on a site of O", "symbol": "N_O", "method": "The defects' values and the gaps are calculated by DFT, and not measured. The main ones are the hybrid HSE06's, with PBE0's and r²SCAN's beside them where those were obtained. The program is the DFT code, a plane-wave PAW code, at 420 eV, with one mean-value k-point in each supercell. In every functional the cell is held at r²SCAN's lattice, and the host's sites and the distances between them are r²SCAN's. At each charge r²SCAN relaxed many starts in the small cell (sites, bonds made or broken, spins and random moves), and the best of those in the main cell. HSE06 then relaxed the best few at the charges that might be stable, with further starts where a carrier might settle on one atom. PBE0, whose gap is wider, relaxed HSE06's lowest states again. Charged cells have Kumagai and Oba's correction (Phys. Rev. B 89, 195205), by our own code, with the static permittivity. Band edges are the perfect crystal's in the same functional, a hybrid's from a coarse mesh plus r²SCAN's change to a fine one, and they aren't shifted to the measured gap. As a check of the size, r²SCAN's lowest structures were relaxed again in the large cell. There is no spin–orbit coupling, dispersion term or vibrational energy. Each run's spin is collinear and fixed. Open shells with no net spin were tried only on dangling bonds in a covalent crystal, or where some moments had turned over by themselves. Holes on separate anions were mostly tried only with parallel spins, so their net spin is undecided.", "known_error": "Against 60 measured levels of pairs, most of them in Si and none a deep one in an oxide, this method's HSE06 missed by 0.09 eV on average and by at most 0.42, so close levels or spins may be in the wrong order, and 14 of the 60 came out metastable or at or beyond a band's edge. Against 18 measured binding energies HSE06 missed by 0.21 eV on average and by at most 0.74, nearly always binding too strongly. Other functionals' values weren't checked against measurements. Levels in wide-gap oxides and nitrides are probably less sure, since they move with the share of exact exchange. The large cell moved about 95% of r²SCAN's levels and bindings by 0.09 eV or less, though it tends to move a layered host's further. Searching 61 defects again, with three times the random moves, found a lower state in HSE06 for 5 of them, by 0.2 to 0.5 eV, and at 7 of 183 stable charges.", "definitions": "Each charge has the lowest sites, shape and spin that were found for it, so a level may join states on unlike sites. Levels are thermodynamic. Stable charges, structures and unlabelled values are HSE06's. A level at or just beyond an edge is of a localised state, and may lie inside the real gap, above all where HSE06's is too narrow. Another functional's values are for the same charges, from its own valence band, and may lie outside its own gap. They're left out where no such state was obtained in it, or its lowest isn't counted. A state isn't counted if a carrier has over 30% of its weight spread on the far half of the atoms, so shallow, hydrogen-like levels are missing, and such a donor or acceptor shows as charged across the gap. Nor is one in which the host breaks down at an extreme charge, by joining its anions with more holes than the parts bring or by further atoms leaving their sites, though most that have a milder charge's shape do count, as do most pairs with v_O at +2. Such states weren't searched in full. A state's energy is its cell's less the perfect cell's, with its electrons exchanged at the valence band's top and no reservoir for its atoms. Its nearest atoms are in Å from its middle. An atom's moment is the spin in its share of the cell, which can be a neighbour's dangling bond's. A small v is a vacancy.", "notes_with_values_in_HSE06_unless_they_name_another_method": ["Some of these results are doubtful; see the notes after them."], "band_gap_eV": {"HSE06": 5.69, "PBE0": 6.45, "r2SCAN": 4.59}, "stable_charges_in_HSE06": [6, 5, 4, 2, -1], "charge_transition_levels": [{"transition": "(+6/+5)", "above_valence_band_eV": {"HSE06": 0.22, "PBE0": 0.6, "r2SCAN": -0.72, "r2SCAN_in_the_large_cell": -0.7}, "below_conduction_band_in_HSE06_eV": 5.47}, {"transition": "(+5/+4)", "above_valence_band_eV": {"HSE06": 0.53, "PBE0": 0.91, "r2SCAN": -0.15, "r2SCAN_in_the_large_cell": -0.15}, "below_conduction_band_in_HSE06_eV": 5.15}, {"transition": "(+4/+2)", "above_valence_band_eV": {"HSE06": 1.26, "PBE0": 1.64, "r2SCAN": 0.43, "r2SCAN_in_the_large_cell": 0.42}, "below_conduction_band_in_HSE06_eV": 4.43}, {"transition": "(+2/-1)", "above_valence_band_eV": {"HSE06": 1.71, "PBE0": 2.1, "r2SCAN": 0.93, "r2SCAN_in_the_large_cell": 0.94}, "below_conduction_band_in_HSE06_eV": 3.97}], "levels_of_metastable_charges_between": [{"transition": "(+4/+3)", "above_valence_band_eV": {"HSE06": 1.31, "PBE0": 1.7, "r2SCAN": 0.51, "r2SCAN_in_the_large_cell": 0.51}, "below_conduction_band_in_HSE06_eV": 4.37}, {"transition": "(+3/+2)", "above_valence_band_eV": {"HSE06": 1.21, "PBE0": 1.58, "r2SCAN": 0.35, "r2SCAN_in_the_large_cell": 0.33}, "below_conduction_band_in_HSE06_eV": 4.48}, {"transition": "(+2/+1)", "above_valence_band_eV": {"HSE06": 1.81, "PBE0": 2.2, "r2SCAN": 1.09, "r2SCAN_in_the_large_cell": 1.09}, "below_conduction_band_in_HSE06_eV": 3.87}, {"transition": "(+1/0)", "above_valence_band_eV": {"HSE06": 1.75, "PBE0": 2.12, "r2SCAN": 0.8, "r2SCAN_in_the_large_cell": 0.82}, "below_conduction_band_in_HSE06_eV": 3.94}, {"transition": "(0/-1)", "above_valence_band_eV": {"HSE06": 1.58, "PBE0": 1.98, "r2SCAN": 0.89, "r2SCAN_in_the_large_cell": 0.9}, "below_conduction_band_in_HSE06_eV": 4.11}], "states": [{"method": "HSE06", "charge": 6, "stable_for_fermi_levels_eV": [0.0, 0.22], "net_spin_μB": 1, "structure": "One N lies between the sites, with 3 O at 1.30 to 1.32 Å and 2 Hf at 2.61 to 2.75 Å. One O lies between the sites, with 1 N at 1.30 Å, 2 Hf at 2.16 to 2.88 Å and 5 O at 2.21 to 2.78 Å. A 3-fold site of O is empty, 2.19 Å from the N and 1.35 Å from the O. A 3-fold site of O is empty, 2.37 Å from the N and 1.67 Å from the O. The two empty sites are 2.83 Å apart. Those two atoms are 1.30 Å apart. Its largest moments, in μB, are 0.49 on N, 0.16 on O, 0.15 on O and 0.11 on O.", "energy_eV": {"HSE06": 179.602}, "of_which_Kumagai_Oba_correction_eV": 3.292, "nearest_atoms": ["N 0.06 0.38 1.16", "O -0.09 -0.13 -0.03", "O -0.14 -0.44 2.16", "O -0.49 1.57 1.35", "Hf 1.86 0.13 -0.91", "O -2.23 1.58 -1.84", "Hf -1.61 -2.55 -0.38", "Hf -1.57 2.90 -0.33", "Hf -1.03 0.40 -3.07", "Hf 1.17 -2.30 1.89", "O 2.44 -1.02 0.76", "O -0.64 -2.99 1.45", "O 0.69 -0.58 -2.42", "O 2.19 1.58 0.59", "Hf -2.23 0.51 2.40", "O 0.29 3.59 -0.08", "O -0.21 -3.84 -1.07", "O 0.19 1.94 -3.59", "O -2.57 -0.94 0.88", "O -2.05 -1.06 -1.76", "O 1.65 1.64 3.20", "O 2.10 -3.63 0.65"]}, {"method": "HSE06", "charge": 5, "stable_for_fermi_levels_eV": [0.22, 0.53], "net_spin_μB": 0, "structure": "One N lies between the sites, with 2 O at 1.24 to 1.25 Å and 2 Hf at 2.46 to 2.73 Å. A 3-fold site of O is empty, 2.21 Å from the N. Of the host's other atoms, these have drawn apart: Hf–O from 2.14 to 2.85 Å.", "energy_eV": {"HSE06": 179.818}, "of_which_Kumagai_Oba_correction_eV": 2.395, "nearest_atoms": ["N -0.07 0.93 0.59", "O -0.35 0.02 1.38", "O -0.68 1.99 0.88", "O 2.08 -0.51 0.21", "Hf 1.36 0.77 -1.40", "Hf -1.88 -2.10 -0.90", "Hf 0.95 -1.85 1.36", "O -0.88 -2.49 0.93", "O -0.43 1.76 -1.65", "O 0.38 -0.26 -2.90", "O 1.99 2.14 0.11", "O -0.44 -3.35 -1.59", "Hf -2.47 0.98 1.88", "O 1.40 2.13 2.69", "O -2.31 -0.56 -2.22", "O 1.88 -3.15 0.12"], "next_state_found": {"method": "HSE06", "higher_by_eV": {"HSE06": 0.21}, "net_spin_μB": 0, "structure": "One N lies between the sites, with 3 O at 1.39 to 1.40 Å and 3 Hf at 2.60 to 2.69 Å. A 3-fold site of O is empty, 2.59 Å from the N."}}, {"method": "HSE06", "charge": 4, "stable_for_fermi_levels_eV": [0.53, 1.26], "net_spin_μB": 1, "structure": "One N lies between the sites, with 2 O at 1.33 to 1.35 Å and 2 Hf at 2.41 to 2.59 Å. A 3-fold site of O is empty, 2.14 Å from the N. Its largest moments, in μB, are 0.65 on N, 0.17 on O and 0.12 on O.", "energy_eV": {"HSE06": 180.35}, "of_which_Kumagai_Oba_correction_eV": 1.523, "nearest_atoms": ["N -0.09 0.89 0.58", "O -0.29 0.09 1.63", "O -0.63 2.09 0.88", "O 2.14 -0.47 0.25", "Hf 1.35 0.80 -1.35", "Hf -1.85 -2.06 -0.89", "Hf 0.95 -1.76 1.40", "O -0.85 -2.47 0.93", "O 0.39 -0.24 -2.87", "O -0.38 1.86 -1.70", "O 2.03 2.18 0.11", "Hf -2.35 1.02 1.84", "O -0.42 -3.32 -1.59", "O -2.30 -0.52 -2.22", "O 1.89 -3.09 0.14", "O 1.47 2.17 2.71", "O -2.75 -0.44 0.37"], "next_state_found": {"method": "HSE06", "higher_by_eV": {"HSE06": 0.15}, "net_spin_μB": 1, "structure": "One N lies between the sites, with 2 O at 1.33 to 1.34 Å and 3 Hf at 2.34 to 2.75 Å. One O lies between the sites, with 1 N at 1.33 Å, 6 O at 2.24 to 2.84 Å and 2 Hf at 2.28 to 2.29 Å. A 3-fold site of O is empty, 2.34 Å from the N and 1.04 Å from the O. A 3-fold site of O is empty, 1.05 Å from the N and 1.93 Å from the O. The two empty sites are 2.79 Å apart. Those two atoms are 1.33 Å apart. Its largest moments, in μB, are 0.53 on N, 0.19 on O and 0.17 on O."}}, {"method": "HSE06", "charge": 3, "stable_for_fermi_levels_eV": null, "net_spin_μB": 0, "structure": "One N lies 0.91 Å from a 3-fold site of O, with 2 O at 1.43 to 1.46 Å and 3 Hf at 2.20 to 2.69 Å. One O lies between the sites, with 1 N at 1.43 Å, 2 Hf at 2.20 to 2.23 Å and 5 O at 2.36 to 2.79 Å. A 3-fold site of O is empty, 2.44 Å from the N and 1.04 Å from the O. Those two atoms are 1.43 Å apart.", "energy_eV": {"HSE06": 181.664}, "of_which_Kumagai_Oba_correction_eV": 0.799}, {"method": "HSE06", "charge": 2, "stable_for_fermi_levels_eV": [1.26, 1.71], "net_spin_μB": 1, "structure": "One N lies 0.89 Å from a 3-fold site of O, with 1 O at 1.38 Å and 2 Hf at 2.14 to 2.24 Å. Its largest moments, in μB, are 0.77 on N and 0.12 on O.", "energy_eV": {"HSE06": 182.869}, "of_which_Kumagai_Oba_correction_eV": 0.377, "nearest_atoms": ["N 0.00 0.00 0.00", "O -0.16 -0.42 1.30", "Hf -1.34 -1.66 -0.21", "Hf 1.83 1.17 -0.54", "O 2.44 -0.36 0.80", "O 0.49 -2.55 0.11", "O 0.56 2.65 0.10", "O -2.17 -0.45 -1.80", "O -2.71 -0.38 0.84"], "next_state_found": {"method": "HSE06", "higher_by_eV": {"HSE06": 0.22}, "net_spin_μB": 1, "structure": "One N lies 0.74 Å from a 3-fold site of O, with 1 O at 1.37 Å and 3 Hf at 2.13 to 2.76 Å. Its largest moments, in μB, are 0.71 on N and 0.18 on O."}}, {"method": "HSE06", "charge": 1, "stable_for_fermi_levels_eV": null, "net_spin_μB": 0, "structure": "One N lies 0.56 Å from a 3-fold site of O, with 1 O at 1.49 Å and 3 Hf at 2.15 to 2.18 Å. Of the host's other atoms, these have drawn apart: Hf–O from 2.14 to 3.06 Å.", "energy_eV": {"HSE06": 184.683}, "of_which_Kumagai_Oba_correction_eV": 0.099}, {"method": "HSE06", "charge": 0, "stable_for_fermi_levels_eV": null, "net_spin_μB": 1, "structure": "One N lies on a 3-fold site of O, with 3 Hf at 2.10 to 2.18 Å and 2 O at 2.59 to 2.61 Å. Its largest moments, in μB, are 0.84 on N.", "energy_eV": {"HSE06": 186.43}, "of_which_Kumagai_Oba_correction_eV": 0}, {"method": "HSE06", "charge": -1, "stable_for_fermi_levels_eV": [1.71, 5.69], "net_spin_μB": 0, "structure": "One N lies on a 4-fold site of O, with 4 Hf at 2.10 to 2.17 Å and 4 O at 2.57 to 2.71 Å.", "energy_eV": {"HSE06": 188.012}, "of_which_Kumagai_Oba_correction_eV": 0.088, "nearest_atoms": ["N 0.00 0.00 0.00", "Hf 0.64 1.43 1.40", "Hf -1.53 -1.09 0.98", "Hf 1.05 -1.50 -1.14", "Hf -1.09 1.01 -1.58", "O -2.37 -0.44 -0.89", "O -0.49 2.57 -0.21", "O 0.46 -0.08 -2.64", "O -0.43 -0.08 2.67", "O -0.48 -2.71 -0.19", "O 2.39 0.38 1.72", "O 1.86 -2.23 0.71"]}], "search": {"charges_tried": [-3, -2, -1, 0, 1, 2, 3, 4, 5, 6, 7, 8], "r2SCAN_relaxations_in_the_small_cell": 870, "r2SCAN_relaxations_in_the_main_cell": 71, "HSE06_relaxations": 46}, "host_crystal": {"lattice": "relaxed in r²SCAN", "primitive_cell_Å": ["5.1140 0.0000 -0.0063", "0.0000 5.1815 0.0000", "-0.8642 0.0000 5.2243"], "atoms_Å": ["Hf 0.8923 0.2168 1.5230", "Hf 3.3574 4.9648 3.6950", "Hf 3.7896 2.8075 1.0828", "Hf 0.4602 2.3740 4.1351", "O -0.1845 3.8465 2.7241", "O 4.4343 1.3350 2.4938", "O 4.0022 1.2557 5.1060", "O 0.2476 3.9258 0.1120", "O 1.6318 0.8613 3.4243", "O 2.6180 4.3202 1.7937", "O 2.1859 3.4521 4.4058", "O 2.0639 1.7294 0.8121"], "static_permittivity_in_r2SCAN_xx_yy_zz": [19.8, 18.3, 15.0], "supercells": {"small": {"atoms": 96, "nearest_image_Å": 10.6}, "main": {"atoms": 144, "nearest_image_Å": 12.4, "matrix": [[-1, 2, -1], [1, 2, 1], [2, -1, -1]], "k_point": [0.23, -0.23, -0.208]}, "large": {"atoms": 288, "nearest_image_Å": 15.9}}}, "notes_on_the_results": {"notes_with_values_in_HSE06_unless_they_name_another_method": ["N_O(+6) has more of the host's atoms off their sites than at -1, so its further carriers may be held by the rearranged host as much as by the defect.", "N_O(+6) has a charge correction of 3.3 eV, so its energy is less sure.", "N_O(+6) fits a point charge poorly, so its correction may be off by 0.2 eV, by a rough estimate.", "N_O(+5) fits a point charge poorly, so its correction may be off by 0.2 eV, by a rough estimate.", "In HSE06 the host traps a hole by itself, 0.10 eV from the band's edge, so a further one that a defect holds no more than 0.05 eV deeper isn't counted."]}, "run_times": ["search of many r²SCAN relaxations, four at a time, in the small cell, 12 runs (96 atoms): 2,180 to 6,973 s each on 16 vCPUs (AMD EPYC).", "r²SCAN relaxation, in the main cell, 72 runs: 79 to 798 s each on 8 vCPUs (AMD EPYC, Intel Xeon).", "HSE06 band edges, in the primitive cell (12 atoms): 17 s on 32 vCPUs (AMD EPYC).", "r²SCAN band edges, in the primitive cell, 2 runs (12 atoms): 8 to 42 s each on 32 vCPUs (AMD EPYC).", "HSE06 relaxation, in the main cell, 47 runs: 7 to 34 s each on one H100.", "r²SCAN relaxation, in the large cell: 94 s on 32 vCPUs (AMD EPYC).", "r²SCAN relaxation, in the large cell, 9 runs: 7 to 16 s each on one H100.", "PBE0 relaxation, in the main cell, 10 runs: 6 to 15 s each on one H100.", "PBE0 band edges, in the primitive cell (12 atoms): 15 s on 32 vCPUs (AMD EPYC)."]}